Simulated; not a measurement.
{"formula": "TiTa6W2", "space_group": "C2/m", "property": "relaxed structure and formation energy", "method": {"name": "r²SCAN", "program": "dft", "known_error": "On alloys and other crystals with few anions or none in our tests, it missed measured formation enthalpies by 0.05 eV per atom and volumes by 1.5% on average. Its competing phases and elements may have used any of our builds. Put on one zero, their energies agreed within 0.13 meV per atom in nine of ten, but about one magnetic run in fifty ended in another state."}, "notes": ["A learned potential took the relaxation's first steps, and DFT finished it. No distortion of lower symmetry was looked for, except any that an order of spins or orbitals brings, so the crystal may be unstable against one.", "The values with spin–orbit coupling rest on a further run, with no atom moved. All the others leave it out.", "The hull is built from a list of measured and predicted phases of these elements, in the same method. Most of those were relaxed by a learned potential and then loosely by DFT, which in a few left the potential's cell as it was.", "In our tests the cohesive energies of 22 transition metals missed by 0.4 eV per atom on average, and a compound carries its elements' errors in proportion.", "The states at the Fermi level are averaged over about 0.1 eV.", "A label such as Ta1 counts that element's sites, in the structure's order.", "The formation energy is relative to ω-Ti (lower in r²SCAN than its usual form), bcc Ta and bcc W.", "Our list of phases has no other structure of this formula, so none was compared."], "values": {"formation_energy_eV_per_atom": -0.027, "energy_above_hull_meV_per_atom": 30, "cohesive_energy_eV_per_atom": 7.62, "band_gap_eV": 0.0, "states_at_fermi_level_per_eV_per_atom": 0.98, "unenhanced_sommerfeld_coefficient_mJ_per_K2_per_mol_of_atoms": 2.32, "density_g_per_cm3": 15.91, "volume_Å3_per_atom": 17.41, "magnetic_order": "none", "formation_energy_with_spin_orbit_eV_per_atom": -0.024, "band_gap_with_spin_orbit_eV": 0.0, "states_at_fermi_level_with_spin_orbit_per_eV_per_atom": 1.0, "dimensions_of_bonding": 3, "is_polar": false, "nearest_neighbours_Å": {"Ta–W": 2.75, "Ti–W": 2.83}, "neighbours": {"Ti": "4 W at 2.83 Å, 8 Ta (4 at 2.91, 2 at 3.18 and 2 at 3.22 Å) and 2 Ti at 3.25 Å", "Ta1": "3 W (2 at 2.76 and 1 at 3.32 Å), 10 Ta at 2.85 to 3.42 Å and 1 Ti at 3.22 Å", "Ta2": "4 W (2 at 2.75 and 2 at 3.34 Å), 7 Ta at 2.81 to 3.25 Å and 3 Ti (2 at 2.91 and 1 at 3.18 Å)", "Ta3": "3 W (2 at 2.78 and 1 at 3.36 Å) and 11 Ta at 2.88 to 3.30 Å", "W": "10 Ta (6 at 2.75 to 2.78 and 4 at 3.32 to 3.36 Å), 2 Ti at 2.83 Å and 2 W at 3.25 Å"}, "lowest_mixture_of_other_formulas": [{"formula": "Ta3W", "space_group": "Immm", "share_of_atoms": 0.889, "formation_energy_eV_per_atom": -0.064, "structure_is_from": "Alexandria"}, {"formula": "Ti", "share_of_atoms": 0.111}], "energy_above_that_mixture_meV_per_atom": 30}, "structure": {"cell": {"a": 10.305, "b": 3.253, "c": 9.86, "beta": 108.57}, "sites": [["Ti", "2a", 0, 0, 0], ["Ta", "4i", 0.0069, 0, 0.3291], ["Ta", "4i", 0.3252, 0, 0.1142], ["Ta", "4i", 0.3311, 0, 0.437], ["W", "4i", 0.3332, 0, 0.7782]], "relaxed_in": "r²SCAN", "before_relaxation": {"source": "a calculated one from the Alexandria database", "space_group": "C2/m", "cell": {"a": 10.355, "b": 3.264, "c": 9.892, "beta": 108.68}, "sites": [["Ti", "2a", 0, 0, 0], ["Ta", "4i", 0.006, 0, 0.3292], ["Ta", "4i", 0.3255, 0, 0.1136], ["Ta", "4i", 0.3308, 0, 0.4373], ["W", "4i", 0.3339, 0, 0.7785]]}}, "notes_on_the_results": {"notes": ["The relaxed crystal is itself among the listed phases, one from Alexandria.", "No lower state came from starting with parallel or opposed spins."]}, "run_times": {"relaxation_and_ground_state": ["The learned potential PET-MAD, first guess at the structure, which DFT may not use (9 atoms): 14 s on 4 vCPUs (AMD EPYC).", "r²SCAN single point, 2 runs (9 atoms): 14 s (225 k-points, light settings) and 16 s (80 k-points, spin-polarised) on 4 vCPUs (AMD EPYC).", "r²SCAN single point, 12 runs (9 atoms): from 7 s to 13 s (both of those: 225 k-points, spin-polarised, light settings) on 16 vCPUs (AMD EPYC), summing to 2.0 min.", "r²SCAN relaxation, 2 runs (9 atoms): 17 s (288 k-points, 6 steps) and 17 s (576 k-points, 5 steps) on 16 vCPUs (AMD EPYC).", "r²SCAN single point with band energies (9 atoms, 288 k-points, bands at 390 k-points): 20 s on 16 vCPUs (AMD EPYC).", "r²SCAN single point with density of states (9 atoms, 135 k-points, 1,080-point k-mesh for the density of states): 14 s on 16 vCPUs (AMD EPYC).", "r²SCAN+SOC single point with density of states (9 atoms, 135 k-points, 1,080-point k-mesh for the density of states): 47 s on 16 vCPUs (AMD EPYC).", "Together these used 65 vCPU-minutes."]}}